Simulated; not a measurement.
{"material": "amorphous In₆₄Ge₃₀Sn₆ oxide", "nominal_atomic_percent": {"Ge": 11.19, "In": 23.88, "O": 62.69, "Sn": 2.24}, "how_its_cells_were_made": "The learned potential PET-MAD-S 1.6 cooled 6 melts of about 100 atoms (starting temperature 3500 to 3900 K) at 77 to 86 K/ps, with its pressure corrected to DFT's, to 45% of their starting temperature, and then to 300 K in a few ps. VASP, in r²SCAN+rVV10 without spin, then relaxed each glass's atoms and volume at 0 K. Springs kept the hot anions from pairing. So fast a quench leaves more disorder than a real glass has, and the composition may really crystallise or unmix.", "cells": 6, "density": {"method": "The volume that VASP's r²SCAN+rVV10 gave after the learned potential's quench.", "known_error": "It was 4% from the measured density (root mean square) in 45 oxide glasses and dense films.", "g_per_cm3": 6.16}, "thermal_conductivity": {"method": "Calculated by the harmonic theory of Allen and Feldman, in r²SCAN+rVV10 without spin, by our plane-wave PAW DFT code. That relaxed each cell's atoms again at its volume, to 0.003 eV/Å, and found its force constants by perturbation theory, at 500 eV and Γ. They were interpolated to 4×4×4 wavevectors, with the long-ranged forces of the Born charges. A mode's diffusivity sums its couplings to the others by the heat flux, and we gave that sum's delta function a Gaussian's standard deviation of 1 to 1.1 meV, which is four spacings of the lower half of the modes. The modes have Bose–Einstein statistics, and the structure is frozen at every temperature. Anharmonicity, the long free paths of sound waves, any electrons' heat and a film's interfaces are left out.", "known_error": "It usually reads low, and it failed its check on films. For about 55 bulk oxide glasses at room temperature, it gave a median 0.8 of the measured value, and 0.65 to 1.1 for eight in ten. About a quarter of those were measured as diffusivities, which we multiplied by our own heat capacities. For 19 oxide and nitride films the median was 0.8 too, but that range was 0.5 to 1.6, and it predicted the changes between one laboratory's films no better than assuming none. In–Zn and In–Ga–Zn oxides read 0.45 to 0.75, and no oxide of Hf or Zr could be checked. Other temperatures are nearly unchecked, and the cold values can be much lower still, as Si₃N₄'s was at 100 K.", "numerical_tests": "In tests on three to fourteen oxide cells each, other k-points, a higher cutoff or HSE06 moved the value at 300 K by under 2%. Twice the atoms moved Al₂O₃'s by 2%, and SiO₂'s by −1 ± 8%. VASP's force constants, with our own sum, agreed within 3% in two cells.", "at_300_k_w_per_m_k": 0.711, "its_standard_error_over_the_cells": 0.02, "by_cell_at_300_k_w_per_m_k": {"1": 0.752, "2": 0.671, "3": 0.755, "4": 0.664, "5": 0.709, "6": 0.717}, "thermal_diffusivity_at_300_k_mm2_per_s": 0.294, "by_temperature_w_per_m_k": {"100 K": 0.413, "150 K": 0.535, "200 K": 0.616, "250 K": 0.672, "300 K": 0.711, "400 K": 0.759, "500 K": 0.785, "600 K": 0.801}}, "minimum_thermal_conductivity": {"method": "Cahill and Pohl's formula, for comparison, with the speeds of sound from Voigt's averages of VASP's r²SCAN+rVV10 elastic constants. For those a learned potential proposed how the ions follow a strain.", "known_error": "For about 75 oxides and nitrides, the value at 300 K was a median 1.0 times the measured one, and 0.7 to 1.6 for eight in ten. Such cells' Young's moduli average about a fifth under the measured ones, so the speeds are probably a tenth low.", "longitudinal_and_transverse_speeds_km_per_s": [4.9, 2.5], "at_300_k_w_per_m_k": 0.9, "at_high_temperature_w_per_m_k": 1.0}, "thermodynamics": {"method": "Our harmonic sums over the same r²SCAN+rVV10 modes of our DFT code, at constant volume.", "known_error": "They weren't checked against measurements. They leave out anharmonicity, expansion, the glass transition and the configurational entropy.", "heat_capacity_j_per_g_k": {"100 K": 0.175, "150 K": 0.253, "200 K": 0.314, "250 K": 0.359, "300 K": 0.393, "400 K": 0.436, "500 K": 0.461, "600 K": 0.477}, "vibrational_entropy_at_300_k_j_per_k_and_mole_of_atoms": 21.0, "zero_point_energy_mev_per_atom": 67.0}, "vibrations": {"method": "Our sums over the same harmonic r²SCAN+rVV10 modes and Allen–Feldman diffusivities of our DFT code, with the cells pooled. A participation ratio is 1 where all atoms share a mode's energy equally.", "known_error": "They weren't checked against measurements. In four cells of various glasses, VASP's wavenumbers agreed within about 5 cm⁻¹ (root mean square). So small a cell describes the lowest band poorly, and overstates a localised mode's participation ratio.", "columns": ["per cent of the modes", "their mean diffusivity in mm²/s", "per cent of the conductivity at 300 K", "their mean participation ratio at Γ", "per cent of the infrared intensity at Γ, by the Born charges of every cell"], "by_wavenumber_per_cm": {"0 to 50": [1.9, 0.773, 6.7, 0.2, 0.1], "50 to 100": [8.8, 0.467, 18.3, 0.27, 1.4], "100 to 150": [11.0, 0.407, 19.4, 0.33, 2.5], "150 to 200": [9.8, 0.357, 14.8, 0.39, 4.2], "200 to 250": [8.8, 0.269, 9.7, 0.4, 4.9], "250 to 300": [7.6, 0.203, 6.0, 0.36, 6.1], "300 to 350": [6.3, 0.182, 4.2, 0.31, 7.7], "350 to 400": [5.9, 0.191, 3.8, 0.27, 8.8], "400 to 450": [6.2, 0.224, 4.4, 0.25, 12.0], "450 to 500": [5.7, 0.225, 3.8, 0.25, 12.2], "500 to 550": [5.3, 0.212, 3.0, 0.24, 8.6], "550 to 600": [4.8, 0.189, 2.3, 0.18, 6.3], "600 to 650": [3.6, 0.134, 1.1, 0.13, 5.1], "650 to 700": [4.0, 0.13, 1.0, 0.13, 5.9], "700 to 750": [3.4, 0.121, 0.7, 0.11, 5.2], "750 to 800": [3.5, 0.092, 0.5, 0.09, 4.6], "800 to 850": [2.3, 0.069, 0.2, 0.06, 2.7], "850 to 900": [0.9, 0.021, 0.0, 0.02, 1.3], "900 to 950": [0.2, 0.015, 0.0, 0.01, 0.4]}}, "dielectric_response": {"method": "Perturbation theory in r²SCAN+rVV10 by our DFT code, on a shifted 2×2×2 mesh, with the ions' part from the harmonic modes at Γ. One soft mode can dominate that part in a cell, so these are medians over every cell.", "known_error": "These weren't themselves checked against measurements. In 356 oxide cells both constants were a median 2% above those of a method in VASP, whose static constant erred by about 25% against measured oxides. That one was 1.6 to 1.8 times too high for five of nine films with much La or Zr, and only 0.4 to 0.6 of the four highest measured constants, those of Nb₂O₅, SrTa₂O₆, LaLuO₃ and a bismuth borate.", "electronic_dielectric_constant": 4.04, "static_dielectric_constant": 13.9, "mean_born_charges_e": {"Ge": 3.49, "In": 3.29, "O": -2.02, "Sn": 3.95}}, "run_times": ["r²SCAN+rVV10 relaxation, perturbation theory with a field and Allen–Feldman sums in our DFT code, 6 runs (99 to 102 atoms): 604 to 769 s each on 16 vCPUs (AMD EPYC)."]}